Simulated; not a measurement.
{"formula": "BaCa2Ga2", "space_group": "I4/mmm", "property": "orbital make-up of the electronic states", "method": {"name": "r²SCAN, with Löwdin's projections of the states", "program": "our DFT code", "known_error": "In our tests on 61 crystals, our DFT code and VASP agreed within 0.05 eV on a centre and 1 point on a share nine times in ten, but another choice of orbitals often changes a share by 10 to 60% of itself, and typically moves a centre by 0.1 eV, or by 0.3 for an early metal's d and 0.7 for a metal's p."}, "notes": ["Our DFT code projects the states on free atoms' orbitals, made orthogonal by Löwdin's method, and our own script averages over energy, so counts and shares are approximate.", "A shell's centre is the mean energy of the middle 80% of its filled states, over all its element's atoms, and its marks are the means around their 10% and 90% points. Its count includes its share of the bonds, so a formally empty shell has one too.", "Energies are from the Fermi level, and states are counted down to −17 eV. A shell may have gaps between its marks, so its centre is a mean and needn't be a level. Weight in a distant band can pull a mark far out, and the centre too.", "Densities of states are of both spins, and are converged to about 5%, except beside narrow peaks and in dips. Those at the Fermi level are averaged over about 0.1 eV, so beside a steep edge they take in its tail.", "The rest of the states lies in shells that aren't named, such as most elements' outer s, or in no orbital, as between the atoms. Most metals' empty p shells aren't projected on, so their neighbours' counts and shares take in part of that weight.", "The empty d shells of Ba and Ca are projected on for the shares, and not for the counts.", "The d shells of Ba and Ca are wide enough to take in part of the neighbours' states, so their weight at the Fermi level can be too high.", "These states are calculated without spin–orbit coupling, which would split Ba 5p."], "structure": {"cell": {"a": 5.12, "c": 12.487}, "sites": [["Ba", "2a", 0, 0, 0], ["Ca", "4d", 0, 0.5, 0.25], ["Ga", "4e", 0, 0, 0.4014]], "relaxed_in": "r²SCAN", "starting_structure": "a calculated one from the Open Quantum Materials Database"}, "values": {"filled_shells": {"Ba 5p": {"electrons_per_atom": 6.0, "centre_eV": -14.13, "lower_mark_eV": -14.3, "upper_mark_eV": -14.0}, "Ga 4s": {"electrons_per_atom": 1.5, "centre_eV": -5.91, "lower_mark_eV": -7.0, "upper_mark_eV": -3.3}, "Ga 4p": {"electrons_per_atom": 3.1, "centre_eV": -1.27, "lower_mark_eV": -4.0, "upper_mark_eV": -0.3}}, "states_at_the_fermi_level_per_eV_per_atom": 0.85, "mean_states_per_eV_per_atom_in_ranges_from_the_fermi_level": {"−1.5 to 0 eV": 0.75, "−0.3 to 0 eV": 0.72, "0 to 0.3 eV": 0.85, "0 to 1.5 eV": 0.79}, "shares_at_the_fermi_level_percent": {"Ga 4p": 40, "Ba 5d": 27, "Ca 3d": 23, "Ga 4s": 1, "the rest": 9}, "states_at_the_fermi_level_per_eV_per_atom_of_its_element": {"Ba 5d": 1.15, "Ca 3d": 0.49, "Ga 4s": 0.027, "Ga 4p": 0.84}}, "ground_state": {"method": "r²SCAN", "program": "our DFT code", "energy_above_hull_meV_per_atom": 85, "magnetic_order": "none"}, "notes_on_the_results": {"notes": ["Within 1.5 eV of the Fermi level the density of states, per eV and atom and averaged over about 0.1 eV, is highest (1.15) at −0.85 eV. It stays above half of that from −1.08 to +0.78 eV. Within 1.5 eV of the Fermi level it is lowest (0.43) at +0.95 eV."]}, "run_times": {"this_property": ["Our DFT code, r²SCAN single point with density of states, 2 runs (5 atoms, 8×8×8 k-mesh, 14×14×14 k-mesh for the density of states): 57 s each on 4 vCPUs (Intel Xeon).", "Of these, the runs added for the analysis of the shells (methods run: r²SCAN) used 3.8 vCPU-minutes.", "Of these, the runs added for the analysis of the Fermi level (methods run: r²SCAN) used 3.8 vCPU-minutes.", "A calculation may also rest on runs that weren't added for it."]}}